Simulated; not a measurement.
{"formula": "SbSI", "space_group": "Pnma", "property": "relaxed structure and formation energy", "method": {"name": "r²SCAN+rVV10", "program": "our DFT code", "known_error": "On crystals of molecules or chains in our tests, it missed measured formation enthalpies by 0.07 eV per atom and volumes by 3% on average. Its competing phases and elements may have used one too. Put on one zero, their energies agreed within 0.13 meV per atom in nine of ten, but about one magnetic run in fifty ended in another state."}, "notes": ["A learned potential took the relaxation's first steps, and DFT finished it. No distortion of lower symmetry was looked for, except any that an order of spins or orbitals brings, so the crystal may be unstable against one.", "The values with spin–orbit coupling rest on a further run, with no atom moved. All the others leave it out. In our tests on six compounds, our DFT code and VASP differed by 0.01 eV per atom on average in the coupling's effect on the formation energy.", "The hull is built from a list of measured and predicted phases of these elements, in the same method. Most of those were relaxed by a learned potential and then loosely by DFT, which in a few left the potential's cell as it was.", "The gap in r²SCAN+rVV10 is typically 20 to 30% too narrow, by our tests.", "With spin–orbit coupling a gap in r²SCAN+rVV10 is usually too narrow, so it needn't be nearer the real one than the gap without."], "values": {"formation_energy_eV_per_atom": -0.379, "energy_above_hull_meV_per_atom": 0, "cohesive_energy_eV_per_atom": 2.82, "band_gap_eV": 1.88, "gap_is_direct": false, "least_direct_gap_eV": 1.97, "density_g_per_cm3": 5.17, "volume_Å3_per_atom": 30.07, "magnetic_order": "none", "formation_energy_with_spin_orbit_eV_per_atom": -0.366, "band_gap_with_spin_orbit_eV": 1.66, "least_direct_gap_with_spin_orbit_eV": 1.78, "dimensions_of_bonding": 1, "is_polar": false, "nearest_neighbours_Å": {"Sb–S": 2.48, "Sb–I": 3.11}, "neighbours": {"Sb": "3 S (1 at 2.48 and 2 at 2.70 Å) and 2 I at 3.11 Å", "S": "3 Sb (1 at 2.48 and 2 at 2.70 Å)", "I": "2 Sb at 3.11 Å (82° apart)"}, "shortest_distances_of_other_pairs_Å": {"Sb–Sb": 3.84}, "lowest_mixture_of_other_formulas": [{"formula": "Sb2S3", "space_group": "Pnma", "share_of_atoms": 0.556, "formation_energy_eV_per_atom": -0.319, "structure_is_from": "the Materials Project"}, {"formula": "SbI3", "space_group": "R-3", "share_of_atoms": 0.444, "formation_energy_eV_per_atom": -0.367, "structure_is_from": "the Materials Project"}], "energy_above_that_mixture_meV_per_atom": -39}, "measured": ["Measured at an unlisted temperature: a = 8.520 Å, b = 4.100 Å and c = 10.130 Å (Kikuchi et al., Journal of the Physical Society of Japan 23, 337, 1967; COD 1537520). The relaxed volume is 2.0% larger. In the measured cell, the relaxed fractional coordinates put every atom within 0.07 Å of its measured place.", "The measured band gap is about 1.89 eV, at 300 K, by optical absorption, on a single crystal, taken here to be of the form with space group Pnma (Liu et al., Materials, 2022).", "The measured melting point is 675 K, by differential thermal analysis (quoted by Aliev, Kondensirovannye Sredy i Mezhfaznye Granitsy, 2019).", "A measured gap includes the effects of vibrations and of spin–orbit coupling, which usually narrow it, and an optical one is lower again by the exciton's binding. Where the gap is indirect, a value that isn't said to be direct or indirect may be the lowest direct gap.", "Measured: band gap 1.88 eV.", "Measured: density 5.33 g/cm³ (308 K, X-ray).", "Measured on SbSI (phase not stated): formation enthalpy -25.4 kcal/mol (vapour pressure measurement).", "Measured: optical gap 1.95 eV (paraelectric, 300 K, optical absorption edge).", "Measured: smallest direct gap 1.88 eV (paraelectric, along c, 298 K, E parallel to c, absorption edge).", "Measured: volume 29.73 Å³/atom (diffraction)."], "structure": {"cell": {"a": 8.632, "b": 4.086, "c": 10.234}, "sites": [["Sb", "4c", 0.1174, 0.25, 0.1239], ["S", "4c", 0.3459, 0.25, 0.4549], ["I", "4c", 0.0092, 0.25, 0.6731]], "relaxed_in": "r²SCAN+rVV10", "before_relaxation": {"source": "a measured one from the Crystallography Open Database", "space_group": "Pnma", "cell": {"a": 8.52, "b": 4.1, "c": 10.13}, "sites": [["Sb", "4c", 0.1189, 0.25, 0.1243], ["S", "4c", 0.3404, 0.25, 0.4502], ["I", "4c", 0.008, 0.25, 0.6724]]}}, "notes_on_the_results": {"notes": ["Through its 3 S and 2 I, Sb shares edges with 4 Sb.", "The strongest bonds, judged by their lengths, form chains, and the shortest contact between those is S–I at 3.66 Å.", "The formation energy is relative to rhombohedral Sb, orthorhombic S₈ and solid I₂.", "Only estimates put some other structures of this formula higher, so one may still be lower. They rest on stored DFT results in our DFT code's r²SCAN, shifted by a fit to the scale of our DFT code's r²SCAN+rVV10. Only the shift depends on structures that a learned potential relaxed. Of those with another symmetry than this one, the nearest is in space group C2/m, and is estimated to lie about 25 meV per atom higher.", "The relaxed crystal is itself among the listed phases, one from the Materials Project, and the Materials Project or the COD lists a sample in its space group.", "No moments survive from a start with parallel spins.", "The band gap is indirect, from a point near k = (0.5, 0.15, 0) to a point near k = (0.33, 0, 0.44). The least direct gap lies at a point near k = (0.25, 0, 0.38). Here k is in the reciprocal axes of the conventional cell."]}, "run_times": {"relaxation_and_ground_state": ["Our DFT code, r²SCAN+rVV10 single point (12 atoms, 36 k-points, spin-polarised): 6 s on 16 vCPUs (AMD EPYC).", "Our DFT code, r²SCAN+rVV10 single point (12 atoms, 16 k-points): 7 s on 4 vCPUs (Intel Xeon 6975P-C).", "Our DFT code, r²SCAN+rVV10 relaxation, 2 runs (12 atoms): 8 s (36 k-points, 9 steps) and 18 s (120 k-points, 6 steps) on 16 vCPUs.", "Our DFT code, r²SCAN+rVV10 single point with band energies, 2 runs (12 atoms, 36 k-points): 5 s (bands at 7 k-points) and 8 s (bands at 68 k-points) on 16 vCPUs (AMD EPYC).", "Our DFT code, r²SCAN+rVV10 single point with band energies, 3 runs (12 atoms, 36 k-points): from 12 s (bands at 37 k-points) to 42 s (bands at 65 k-points) on 4 vCPUs, summing to 70 s.", "Our DFT code, r²SCAN+rVV10 single point with band energies (12 atoms, 36 k-points, bands at 10 k-points): 3 s on one H100 GPU.", "Our DFT code, r²SCAN+rVV10+SOC single point with band energies, 2 runs (12 atoms, 16 k-points): 11 s (bands at 16 k-points) and 16 s (with a search for the band edges over many further k-points) on 16 vCPUs (Intel Xeon).", "Together these used 24 vCPU-minutes and 3 s of an H100."]}}